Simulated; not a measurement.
{"formula": "CdGa4Sb4Se", "space_group": "R3m", "property": "point defect", "of": {"defect": "Ga on Cd's site"}, "method": {"name": "r²SCAN+rVV10 supercell at one k-point, searched from several starting structures in PBEsol, corrected for its size, and set against HSE06's band edges", "program": "VASP 6.6.1, with our DFT code for the band edges and the permittivity, and pydefect 0.10.1 for the correction"}, "notes": ["Only the nearest neighbours are listed, so longer bonds may be left out.", "The remaining notes are on the crystal's structure and ground state.", "The ground state's two gaps alone don't show whether spin–orbit coupling has inverted the bands.", "With spin–orbit coupling a gap in r²SCAN+rVV10 is usually too narrow, unless the bands are inverted, so it needn't be nearer the real one than the gap without."], "caution": "Some of these results are doubtful; see the notes after them.", "structure": {"cell": {"a": 4.312, "c": 53.007}, "sites": [["Cd", "3a", 0, 0, 0], ["Ga", "3a", 0, 0, 0.1981], ["Ga", "3a", 0, 0, 0.3986], ["Ga", "3a", 0, 0, 0.5979], ["Ga", "3a", 0, 0, 0.7982], ["Sb", "3a", 0, 0, 0.1481], ["Sb", "3a", 0, 0, 0.5479], ["Sb", "3a", 0, 0, 0.7481], ["Sb", "3a", 0, 0, 0.9478], ["Se", "3a", 0, 0, 0.3526]], "relaxed_in": "r²SCAN+rVV10", "starting_structure": "a calculated one, made by putting other elements into a structure from the Materials Project or the Crystallography Open Database and relaxing it with the learned potential PET-OMat"}, "values": {"host_band_gap_eV": 0.8, "stable_charges": [1, 0], "transition_levels": [{"charges": "+1/0", "above_valence_band_eV": 0.79, "below_conduction_band_eV": 0.01, "kind": "shallow donor"}], "formation_energy_with_fermi_level_at_valence_band_top_eV": {"+1": 0.23, "0": 1.02, "-1": 1.87}, "formation_energy_with_fermi_level_in_mid_gap_eV": 0.63, "growth_for_these_energies": {"favours_the_defect": "most", "chemical_potentials_from_elements_at_0_K_eV": {"Ga": 0.0, "Cd": -0.1}, "in_equilibrium_with": ["the phases into which the crystal would decompose, in its place", "solid CdSe from the Materials Project", "solid GaSe from the Materials Project"]}, "opposite_growth": {"chemical_potentials_from_elements_at_0_K_eV": {"Ga": -0.25, "Cd": 0.0}, "in_equilibrium_with": ["the phases into which the crystal would decompose, in its place", "solid GaSb from the Materials Project", "solid CdSb from the Materials Project"], "adds_to_formation_energy_eV": 0.35}}, "ground_state": {"method": "r²SCAN+rVV10", "program": "our DFT code", "energy_above_hull_meV_per_atom": 7, "magnetic_order": "none"}, "notes_on_the_results": {"notes": ["Charges from +1 to −1 were calculated, in a supercell of 70 atoms whose images lie 11.4 Å apart. There, at one mean-value k-point, away from Γ, VASP relaxed twelve defect structures with PBEsol, and then, with r²SCAN+rVV10, the best at each charge that the defect held. A relaxation stops, often at its first step in the second functional, once it is predicted to gain under 4 meV more in the first or 8 meV in the second, and that gain is counted. One that runs out of steps may have up to 50 meV left. The size correction (after Kumagai and Oba) uses a static permittivity of 13.3, from our DFT code's perturbation theory with r²SCAN. That functional gives this crystal a direct gap of only 0.47 eV, so the permittivity is a rough one, from a coarse k-mesh that avoids the points of high symmetry.", "Aligned by the mean electrostatic potential, HSE06's valence-band top lies 0.13 eV below r²SCAN+rVV10's, and its conduction-band bottom 0.22 eV above r²SCAN+rVV10's, whose gap is 0.44 eV with the supercell's settings. These values leave out spin–orbit coupling, which narrows the ground state's gap by 0.21 eV. Unless it is said below, a deep level stays put while those edges move, so its depth changes by that edge's shift.", "The level (+1/0) is shallow: no deeper state of its electron was found by a search that began in PBEsol, and a hydrogen-like model with a calculated band mass of 0.076 free-electron masses binds it by under 0.01 eV. No negative state was found to be stable in the gap (though the crossing (+1/−1) lies only 0.03 eV inside the conduction band).", "At a charge of +1, it has 3 Se at 2.53 Å and 1 Sb at 2.69 Å, where Cd had 3 Se at 2.69 Å and 1 Sb at 2.77 Å.", "At a charge of −1 it or the atoms near it can rearrange, but the best such structure that was found misses being stable by 0.06 eV where it comes nearest: it has 2 Se at 2.73 Å, 1 Sb at 2.79 Å, 2 Cd at 3.07 Å and 1 Ga at 3.23 Å, where Cd had 3 Se at 2.69 Å and 1 Sb at 2.77 Å (of which 1 Se is now 4.10 Å away), and lies 1.7 Å off the site.", "These energies put the crystal 7 meV per atom above its competing phases of other formulas, which is within the functional's error, so it is taken as level with them, which narrows the chemical potentials' range or fixes them.", "The remaining notes are on the crystal's structure and ground state.", "In r²SCAN+rVV10, a gap as narrow as this crystal's is often half the real one, or less."], "on_the_method": {"known_error": "This sort of defect wasn't checked systematically, but donors' levels deeper than 0.1 eV were 0.4 eV from measured ones on average, and anion vacancies' 0.6 eV; formation energies were 0.5 eV off for Schottky and Frenkel pairs, nearly all in halides, and a like calculation of neutral oxygen vacancies was 0.8 eV off."}}, "run_times": {"this_property": ["Our DFT code, r²SCAN single point, 2 runs (10 atoms): 5 s (49 k-points) and 10 s (169 k-points) on 4 vCPUs (AMD EPYC 9R45).", "Our DFT code, r²SCAN single point with band energies, 2 runs (10 atoms, 100 k-points): 11 s (bands at 20 k-points) and 19 s (bands at 55 k-points) on 4 vCPUs.", "Our DFT code, HSE06 single point with band energies (10 atoms, 64 k-points, bands at 3 k-points): 2.7 min on 16 vCPUs (AMD EPYC).", "Our DFT code, r²SCAN single point with band energies (10 atoms, 100 k-points, bands at 4 k-points): 11 s on 4 vCPUs (AMD EPYC).", "Our DFT code, r²SCAN DFPT permittivity and Born charges with their ground state (10 atoms, 25 k-points): 5.5 min on 4 vCPUs (AMD EPYC).", "Our DFT code, r²SCAN DFPT Γ-point phonons with their ground state (10 atoms, 25 k-points): 6.0 min on 16 vCPUs (AMD EPYC).", "pydefect, finite-size charge corrections, 11 runs: 3 to 4 s each on 4 vCPUs (AMD EPYC), summing to 34 s.", "Its runs, timed or not, include those on the perfect crystal, and any on an element, but not those behind its hull of competing phases."]}}